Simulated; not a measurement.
{"formula": "FePd12Cu3", "space_group": "P4/mmm", "property": "magnetocrystalline anisotropy and orbital moments", "method": {"name": "r²SCAN with spin–orbit coupling, in the projected form, by second variation, summed by tetrahedra", "program": "dft", "known_error": "On 20 ferromagnetic metals in our tests, given their measured structures and orders, it had the measured easy direction for 16 and the anisotropy constant within a factor of two for 10, but another order can reverse its sign. r²SCAN has no unique form for spins that can tilt. On 60 random magnets with small cells, in the DFT code but with smearing, older PAW data and coarser k-meshes, the spin–orbit part in its multicollinear form, which we trust less, differed from the projected form's by a median of 21%, and had the other sign for 6. In the projected form, second variation came within 10% of self-consistent runs for 56 of the 58 of those that had both."}, "notes": ["The anisotropy is for 0 K, and includes the dipolar energy. We haven't tested the orbital moments against measurements.", "An element's sites are numbered as they come in the structure.", "The remaining notes are on the crystal's structure and ground state.", "r²SCAN puts the magnetic metals Cr, Fe and Co too low in energy beside many of their compounds, so one that has been made can seem unstable, most of all where that element is among its competing phases.", "r²SCAN can give a metal moments that are too large, or that the real one lacks, and can choose the wrong order."], "values": {"anisotropy_constant_MJ_per_m3": -0.25, "anisotropy_energy_meV_per_magnetic_atom": -0.36, "easy_plane_at_right_angles_to": "c", "direction_is_clear_of_the_k_point_error": true, "field_that_turns_it_out_of_the_plane_T": 2.4, "spin_magnetisation_T": 0.27, "orbital_moments_μB": {"spins along c": {"Fe": 0.066, "Pd1": 0.032, "Pd2": 0.002, "Pd3": 0.017, "Pd4": 0.028, "Pd5": 0.004}, "spins along a": {"Fe": 0.062, "Pd1": 0.028, "Pd2": 0.006, "Pd3": 0.02, "Pd4": 0.03, "Pd5": 0.004}}}, "structure": {"cell": {"a": 3.852, "c": 15.309}, "sites": [["Fe", "1a", 0, 0, 0], ["Pd", "1c", 0.5, 0.5, 0], ["Pd", "1d", 0.5, 0.5, 0.5], ["Pd", "2h", 0.5, 0.5, 0.2502], ["Pd", "4i", 0, 0.5, 0.1244], ["Pd", "4i", 0, 0.5, 0.3755], ["Cu", "1b", 0, 0, 0.5], ["Cu", "2g", 0, 0, 0.2508]], "relaxed_in": "r²SCAN", "starting_structure": "a calculated one from the Alexandria database"}, "ground_state": {"method": "r²SCAN", "program": "dft", "energy_above_hull_meV_per_atom": 20, "magnetic_order": "ferromagnetic"}, "notes_on_the_results": {"notes": ["Spin–orbit coupling is added to the collinear state by second variation. In r²SCAN the spin moments within atomic spheres are Fe 3.57, Pd1 0.31, Pd3 0.15, Pd4 0.28, Pd5 0.04 μB. The magnetic atoms are taken to be those of Fe.", "The spins lie in the plane at right angles to c. Along c they cost 0.357 meV per magnetic atom more, so K = −0.252 MJ/m³, to within about 0.039 from the k-points and how they are summed.", "In meV per magnetic atom, the energy along a less that along c is made of −0.336 from spin–orbit coupling in second variation with smearing, +0.057 from removing the smearing and −0.077 from the dipolar fields between the atoms (without a sample's shape). Half the change in each element's spin–orbit energy is Fe +0.005, Pd −0.327, Cu −0.002. That splits what two elements cause together equally between them, and would add up to the first part if second order were exact.", "Orbital moments are means over a site's atoms, projected on orthogonalised (Löwdin) atomic orbitals, in second variation, and positive where parallel to the atom's spin.", "As a magnet it has no easy axis, and so no magnetic hardness.", "The dipolar part is summed over the spin density of the run without spin–orbit coupling. It leaves out each atom's field on itself, taking an atom to be all the points that lie nearest to it.", "In its projected form, r²SCAN sees the spin density only along the direction that is being tested, so a tilt of the spins away from that direction has no exchange field.", "The finest k-mesh has 1,600 points. The directions' energies are summed on it by tetrahedra, which have no smearing but converge more slowly with the k-mesh. The density, the spin and orbital moments and the elements' shares have a Gaussian smearing of 0.1 eV. The PAW data and the cutoff, of 561 eV, are the defaults of the DFT code."]}, "run_times": {"this_property": ["r²SCAN single point (16 atoms, 200 k-points, spin-polarised): 47 s on 8 vCPUs (Intel Xeon).", "NumPy and SciPy, dipolar sum over the spin density: 9 s on 8 vCPUs (Intel Xeon).", "r²SCAN single point with force-theorem magnetic anisotropy, continued from the converged state (16 atoms, 200 k-points, 1,600-point k-mesh for the non-self-consistent bands, spin-polarised): 5.7 min on 8 vCPUs (Intel Xeon).", "Together these used 53 vCPU-minutes."]}}